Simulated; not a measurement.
{"molecule": "CoS2", "what": "The cross section and rate for the ionisation of cobalt disulfide by electrons, with its polarisability, in the gas", "formula": "CoS2", "about": "Each species is calculated as one molecule in vacuum, in its lowest form found. Molecules are chosen to fill series, and some have never been made.", "series": ["The ions of MS2, in the gas"], "method": {"structure": "The lowest form found of the neutral, a sextet, from starts that the learned potential OrbMol-v2 proposed. It was relaxed in ωB97X-D3(BJ), in PySCF.", "cross_section": "The binary-encounter-Bethe (BEB) model of Kim and Rudd (Phys. Rev. A 50, 3954), a formula with no fitted constant, on the binding and kinetic energies of Hartree–Fock orbitals from PySCF 2.15.1. Those are in def2-TZVP. The level with the largest share (96%) of the orbital that ωB97X-D3(BJ)'s ion lacks is moved to ωB97M-V's vertical ionisation energy, as is any that lies above that, and the others keep Hartree–Fock's energies, which are often too deep. The rates depend strongly on those levels, so they're rougher than the peak. It's the total over all the ions that a collision gives, but leaves out excitation followed by autoionisation. Orbitals of like energies are listed together. Atoms beyond Ne have that basis uncontracted, and SBKJC core potentials, after Huo and Kim (Chem. Phys. Lett. 319, 576). Ionisation from those cores is left out.", "on_G₀W₀'s_levels": "The same sum, on ωB97X-D3(BJ)'s orbitals in that basis, with their binding energies from PySCF's G₀W₀ (density-fitted, by analytic continuation), and with no level moved. Each estimates a band of the photoelectron spectrum, without spin–orbit coupling, though beyond about 20 eV a real band often breaks up into satellites. Levels that DFT puts deeper than 40 eV only keep DFT's energies, and are marked so. A level's make-up is Löwdin's, in the free atoms' orbitals. Each spin has levels of its own, which only roughly stand for the ion's multiplets.", "dipole_and_polarisability": "ωB97M-V without its VV10 term, in PySCF, with all electrons in x2c-TZVPPall and diffuse functions. The polarisability is the electronic part alone, from the dipole in small static fields."}, "checks_against_measurements": ["On 1 measured peak cross section of a transition metal's compound, BEB on Hartree–Fock's levels is off by 0.30 Å² (2.0%), but that is too few to judge. BEB on G₀W₀'s levels is off by 9.7%.", "The rates, and the cross sections away from the peak, aren't checked.", "On 23 measured first photoelectron bands of transition metals' compounds (mostly closed shells), G₀W₀ is off by a mean of 0.25 eV (2.6%) and at most 0.7 eV, which passes the limit of 5% that was set beforehand. Their deeper levels aren't checked.", "On 16 measured polarisabilities (of hydrides, halides, three metallocenes and OsO4), ωB97M-V is off by a mean of 0.31 Å³ (3.6%), which passes the limit of 6% that was set beforehand, as do its trends. It had no case like this one, so this counts as unchecked."], "doubts": ["Some of these results are doubtful; see the notes after them."], "vertical_ionisation_energy_eV": {"ωB97M-V": 9.22, "PBE0-D3(BJ)": 9.11, "r²SCAN-D4": 9.15, "B2GP-PLYP-D3(BJ)": 8.53, "CCSD(T)": 9.14}, "Hartree–Fock_orbitals_[binding_eV,kinetic_eV,electrons]": [[10.1, 17.0, 1, "moved to the ionisation energy"], [10.2, 20.5, 1], [10.3, 25.4, 1], [10.9, 17.4, 1], [11.0, 21.8, 1], [11.2, 21.8, 1], [12.0, 30.8, 1], [12.4, 27.1, 2], [12.7, 18.3, 1], [16.3, 201.8, 1], [16.7, 204.0, 1], [19.7, 215.8, 1], [20.1, 212.2, 1], [20.5, 199.6, 1], [21.2, 223.6, 2], [22.7, 13.4, 1], [23.3, 15.5, 1], [25.5, 12.9, 1], [26.2, 27.7, 1], [78.8, 114.0, 3], [88.8, 116.4, 3], [122.8, 60.2, 1], [131.3, 61.0, 1]], "BEB_cross_section_Å²": {"10 eV": 0.0874, "12 eV": 0.778, "15 eV": 2.56, "20 eV": 4.97, "30 eV": 7.89, "50 eV": 9.92, "70 eV": 10.1, "100 eV": 9.57, "200 eV": 7.48, "500 eV": 4.45, "1000 eV": 2.74}, "its_peak": {"eV": 64, "Å²": 10.1}, "BEB_rate_coefficient_for_Maxwellian_electrons_m³_per_s": {"kT = 2 eV": {"value": 4.2e-16, "with_the_methods'_highest_and_lowest_ionisation_energies": [4.2e-16, 5e-16]}, "kT = 3 eV": {"value": 3.1e-15, "with_the_methods'_highest_and_lowest_ionisation_energies": [3.1e-15, 3.5e-15]}, "kT = 5 eV": {"value": 1.8e-14, "with_the_methods'_highest_and_lowest_ionisation_energies": [1.8e-14, 1.9e-14]}, "kT = 10 eV": {"value": 8.3e-14, "with_the_methods'_highest_and_lowest_ionisation_energies": [8.3e-14, 8.6e-14]}}, "on_G₀W₀'s_levels": {"G₀W₀_levels_[binding_eV,kinetic_eV,electrons,make-up]": [[9.4, 17.2, 1, "97% S 3p"], [9.8, 39.0, 1, "94% S 3p"], [10.1, 57.9, 1, "68% S 3p, 30% Co 3d"], [10.4, 22.2, 1, "97% S 3p"], [10.6, 17.9, 1, "98% S 3p"], [10.7, 53.2, 1, "89% S 3p"], [10.9, 22.3, 1, "97% S 3p"], [11.0, 179.2, 1, "90% Co 3d"], [11.3, 115.4, 1, "51% Co 3d, 39% S 3p"], [11.5, 49.0, 1, "60% S 3p, 24% Co 4s"], [11.6, 18.5, 1, "99% S 3p"], [11.9, 130.9, 1, "60% Co 3d, 33% S 3p"], [13.2, 218.0, 1, "99% Co 3d"], [13.8, 187.6, 1, "89% Co 3d"], [14.2, 214.3, 2, "97% Co 3d"], [14.4, 175.6, 1, "79% Co 3d"], [20.2, 13.3, 1, "99% S 3s"], [20.7, 15.0, 1, "82% S 3s"], [21.7, 13.2, 1, "99% S 3s"], [22.1, 17.7, 1, "83% S 3s"], [69.2, 113.8, 3, "100% Co 3p", "DFT's"], [73.4, 115.5, 3, "100% Co 3p", "DFT's"], [107.4, 59.9, 1, "99% Co 3s", "DFT's"], [111.3, 60.5, 1, "99% Co 3s", "DFT's"]], "BEB_cross_section_Å²": {"10 eV": 0.0733, "12 eV": 0.925, "15 eV": 2.76, "20 eV": 5.22, "30 eV": 8.41, "50 eV": 10.7, "70 eV": 11.0, "100 eV": 10.6, "200 eV": 8.54, "500 eV": 5.21, "1000 eV": 3.23}, "its_peak": {"eV": 68, "Å²": 11.0}, "BEB_rate_coefficient_for_Maxwellian_electrons_m³_per_s": {"kT = 2 eV": 4.5e-16, "kT = 3 eV": 3.4e-15, "kT = 5 eV": 2e-14, "kT = 10 eV": 8.9e-14}, "agreement": "Its first level, at 9.40 eV, is 2% above ωB97M-V's vertical ionisation energy. Its peak is 9% above that on Hartree–Fock's levels, and its rate at kT = 3 eV is 8% above theirs."}, "in_ωB97M-V": {"dipole_moment_D": 0.01, "mean_polarisability_Å³": 11.7}, "atoms_in_ωB97X-D3(BJ)_Å": "Co 0.000 0.000 0.000; S -0.985 1.197 1.464; S 0.985 -1.195 -1.467", "notes_on_the_results": {"doubts": ["The methods disagree on the spin of CoS2: the doublet is lower in ωB97M-V, by up to 0.06 eV. The relaxed CoS2 is taken as the sextet in every method.", "The methods disagree on the spin of CoS2: the quartet is lower in r²SCAN-D4, by up to 0.08 eV. The relaxed CoS2 is taken as the sextet in every method."]}, "run_times": ["ωB97X-D3(BJ) relaxations of a neutral species, with its vibrations, and its single points in four functionals and with spin–orbit coupling, and its ions at that structure, its Hartree–Fock orbitals and its dipole in small fields, in PySCF (3 atoms): 587 s on 4 vCPUs (AMD EPYC).", "ωB97X-D3(BJ) single points of a neutral and its cation, with the neutral's Hartree–Fock orbitals and G0W0 levels, in PySCF (3 atoms): 55 s on 4 vCPUs (AMD EPYC)."]}